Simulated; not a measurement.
{"formula": "Na3Li3Fe2(CO3)2(PO4)2", "space_group": "P1", "property": "magnetic ground state among collinear orders", "method": {"name": "r²SCAN+U (U = 2.5 eV on Fe)", "program": "dft", "known_error": "On oxides and halides with a U in our tests, it told rightly whether a magnet has a net moment or is an antiferromagnet in 158 of 184, missed measured ordered moments by 0.3 μB on average, and gave an order to 10 of 11 that really have none. Its competing phases and elements may have used any of our builds. Put on one zero, their energies agreed within 0.13 meV per atom in nine of ten, but about one magnetic run in fifty ended in another state."}, "notes": ["The moments are spins alone, and a site's is that within a sphere whose radius is about 0.4 of its atom's shortest bond.", "A label such as Fe1 counts that element's sites, in the structure's order.", "In our tests on oxides, the gap in r²SCAN with a U missed measured ones by 0.5 eV on average, and was about as often too wide as too narrow."], "caution": "Some of these results are doubtful; see the notes after them.", "structure": {"cell": {"a": 4.996, "b": 6.652, "c": 8.624, "alpha": 93.31, "beta": 90.94, "gamma": 90.39}, "sites": [["Na", "1a", 0, 0, 0], ["Na", "1a", 0.0016, 0.2431, 0.6599], ["Na", "1a", 0.4949, 0.7093, 0.1508], ["Li", "1a", -0.0287, 0.7143, 0.6312], ["Li", "1a", 0.4892, 0.5129, 0.7937], ["Li", "1a", 0.5448, 0.1723, 0.2132], ["Fe", "1a", 0.5233, 0.9822, 0.5666], ["Fe", "1a", 0.9758, 0.4677, 0.2628], ["C", "1a", -0.0055, 0.5076, 0.941], ["C", "1a", 0.4915, 0.0098, 0.8663], ["P", "1a", 0.0491, 0.9671, 0.3327], ["P", "1a", 0.453, 0.482, 0.4951], ["O", "1a", 0.0993, 0.5455, 0.8101], ["O", "1a", 0.1446, 0.5033, 0.48], ["O", "1a", 0.1508, 0.4515, 0.0517], ["O", "1a", 0.2778, 1.0011, 0.7808], ["O", "1a", 0.3605, -0.0156, 0.3469], ["O", "1a", 0.4812, 0.0084, 0.0148], ["O", "1a", 0.5189, 0.3049, 0.596], ["O", "1a", 0.5657, 0.4553, 0.3296], ["O", "1a", 0.57, 0.6669, 0.5896], ["O", "1a", 0.7171, 0.0149, 0.7963], ["O", "1a", 0.7425, 0.5211, 0.9619], ["O", "1a", 0.9374, 0.1503, 0.2519], ["O", "1a", 0.9397, 0.9567, 0.4971], ["O", "1a", 0.9745, 0.7819, 0.2259]], "relaxed_in": "r²SCAN+U (U = 2.5 eV on Fe)", "starting_structure": "a calculated one from the Materials Project"}, "values": {"magnetic_order": "antiferromagnetic", "kind_of_order_is_decided_in_this_method": true, "net_moment_μB_per_formula_unit": 0.0, "site_moments_μB": {"Fe1": [3.45, -3.45], "Fe2": [3.41, -3.41]}, "list_of_orders": [{"order": "the ground state's order (spins opposed in all of the Fe1–Fe2 pairs at 4.79 Å, none at 4.85 Å, none at 4.97 Å and all at 6.99 Å)", "energy_meV_per_magnetic_atom": -3.1}, {"order": "spins opposed in all of the Fe1–Fe2 pairs at 4.79 Å, none at 4.85 Å, none at 4.97 Å and none at 6.99 Å", "energy_meV_per_magnetic_atom": -3.1}, {"order": "spins opposed in none of the Fe1–Fe2 pairs at 4.79 Å, all at 4.85 Å, all at 4.97 Å and none at 6.99 Å", "energy_meV_per_magnetic_atom": -3.0}, {"order": "spins opposed in none of the Fe1–Fe2 pairs at 4.79 Å, all at 4.85 Å, all at 4.97 Å and all at 6.99 Å", "energy_meV_per_magnetic_atom": -3.0}, {"order": "parallel spins", "energy_meV_per_magnetic_atom": 0}]}, "ground_state": {"method": "r²SCAN+U", "program": "dft", "energy_above_hull_meV_per_atom": 30}, "notes_on_the_results": {"notes": ["By their coarse meshes of k-points, the list's energies can be several meV off.", "Spins are opposed in all of the Fe1–Fe2 pairs at 4.79 Å and in none at 4.85 Å. The spins form (111) layers 1.3 to 2.2 Å apart, two up and two down.", "This is the lowest state found from 17 collinear starts. The list's distances and energies, per Fe, are from rougher runs with fewer k-points, on the structure relaxed from parallel spins. With the full k-points, and relaxed only where that promised a gain, this state lies 3.1 meV per Fe below parallel spins. Relaxing this order promised next to no gain, so its structure is the one to which the parallel start relaxed. The list leaves out further states, from −1.7 up.", "The electrons with a U may settle in several states, and this is the lowest that a search found in this cell."]}}